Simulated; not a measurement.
{"formula": "Rb2HfF6", "space_group": "P-3m1", "property": "lattice thermal conductivity", "of": {"temperature_K": 600}, "method": {"name": "the phonons' Boltzmann equation with three-phonon, four-phonon and isotope scattering, and wave-like tunnelling between branches, on forces from r²SCAN", "program": "The DFT code, phono3py 4.13 and FourPhonon 1.3, with our own scripts for the force constants", "known_error": "In our tests near 300 K, some in PBEsol, crystals that were too anharmonic for this method or had imaginary modes came out at 0.3 to 4 times the measured value."}, "notes": ["Wavevectors q are in the reciprocal axes of the conventional cell.", "The values leave out spin–orbit coupling.", "The remaining notes are on the crystal's structure and ground state.", "The gap of a halide in r²SCAN is typically 25 to 35% too narrow, by our tests."], "caution": "Some of these results are doubtful; see the notes after them.", "structure": {"cell": {"a": 6.106, "c": 4.773}, "sites": [["Rb", "2d", "1/3", "2/3", 0.3032], ["Hf", "1a", 0, 0, 0], ["F", "6i", 0.1584, 0.8416, 0.7698]], "relaxed_in": "r²SCAN", "starting_structure": "a measured one from the Crystallography Open Database"}, "values": {"conductivity_W_per_m_K": null}, "ground_state": {"method": "r²SCAN", "program": "dft", "energy_above_hull_meV_per_atom": 0, "magnetic_order": "none"}, "notes_on_the_results": {"notes": ["The conductivity isn't settled, since in displacements as large as thermal motion's at 600 K the cubic forces are 31.6% of the harmonic ones, and we trust force constants of the lattice at rest only up to 30%. The fitted force constants give no imaginary phonon.", "Its phonons' widths are on average 36.3% of their frequencies, counting none as over 100%, where we trust this perturbation theory only up to 8%. Without four-phonon scattering, whose calculated rates are unsure once they are so high, the mean width would be 9.0%. The solution itself came to 0.51 W/(m K), as a mean over directions. That and the figures below may be far off, and count as no values. In our tests, crystals that were too anharmonic mostly came out at 0.4 to 0.9 times their measured conductivities, but CuI at 4 times. The force constants were fitted to the forces in 100 randomly displaced supercells, with Born charges found by perturbation theory with r²SCAN.", "By direction, the solution came to 0.50 W/(m K) in the plane of a and b, and 0.54 along c.", "The heat capacity is 2.34 MJ/(m³ K). In displacements as large as classical thermal motion's, the cubic forces are 32% of the harmonic ones. The strongest bonds set that figure, which says little of a loosely held atom. Over all the modes, most of which carry little heat, the phonons' widths are on average 36.3% of their frequencies, and would be 9.0% without four-phonon scattering. Four-phonon collisions make 40% of the scattering of those that carry the heat.", "Half of the heat is carried by phonons below 39 cm⁻¹, and nine tenths below 200, in a spectrum that reaches 588 and whose widest gap runs from 259 to 455. Half is carried by free paths of over 1.5 nm, in modes that hold 1.6% of the heat capacity. Half is carried by phonons that are faster than 1.6 km/s, and half by those that live longer than 0.93 ps. These medians follow whichever modes still carry the heat, so more scattering can raise them.", "By frequency, in steps of 25 cm⁻¹ from zero, the shares of the heat are 26, 40, 9, 3, 3, 2, 2, 5, 2 and 3%, with 5% above 250. By branch, counted from the lowest at each wavevector, the first 6 carry 23, 23, 27, 0, 1 and 1%, and the other 21 together 25%.", "These are the 8 modes with the largest shares of the heat on this mesh of 1,053 wavevectors, each with its number of equivalent wavevectors, its frequency, speed and lifetime, and their joint share: branch 3 at q = (1/9, 0, 0), ×6, 22 cm⁻¹, 3.1 km/s, 3.5 ps, 5.5%; branch 1 at q = (1/9, 0, 0), ×6, 12 cm⁻¹, 1.7 km/s, 5.8 ps, 2.8%; branch 3 at q = (0, 1/9, 1/13), ×6, 28 cm⁻¹, 3.1 km/s, 2.1 ps, 2.5%; branch 3 at q = (1/9, 0, 1/13), ×6, 26 cm⁻¹, 2.9 km/s, 2.1 ps, 2.2%; branch 3 at q = (0, 0, 1/13), ×2, 15 cm⁻¹, 2.8 km/s, 6.5 ps, 2.1%; branch 3 at q = (1/9, 1/9, 1/13), ×12, 40 cm⁻¹, 2.7 km/s, 1.1 ps, 1.7%; branch 2 at q = (1/9, 0, 0), ×6, 13 cm⁻¹, 1.8 km/s, 3.4 ps, 1.7%; branch 3 at q = (1/9, 1/9, 0), ×6, 37 cm⁻¹, 2.8 km/s, 1.7 ps, 1.6%. The modes nearest Γ also stand for the longer waves that the mesh misses, so their shares, and those of the lowest frequencies, depend on the mesh. The four-phonon rates are sampled at random, so the lifetime and share of a mode that is scattered mostly that way can be far off.", "It would be 45% higher without four-phonon scattering, the same with one isotope of each element, and the same by relaxation times. Tunnelling between modes gives 64% of it, or 0.33 W/(m K), which is left out of the shares of the heat above. Our own correction for the longest sound waves, which phono3py's mesh samples poorly, gives 4% of the conductivity. In grains of 100 nm, whose walls scatter every phonon, it is 0.50 W/(m K), or 98% as much. That includes 0.33 W/(m K) of tunnelling, which was calculated again with the walls' scattering added to the modes' widths. Of the heat in those grains, tunnelling aside, half is carried below 40 cm⁻¹ and nine tenths below 202, and the lowest three branches carry 72%. With tunnelling, the conductivity within such a grain is 0.49 W/(m K) along a, 0.49 along b and 0.53 along c. Tunnelling isn't calculated again for the mean values without four-phonon scattering and with one isotope of each element, but is held at 0.33 W/(m K).", "By the fitted force constants, the lowest optical mode at Γ is 48 cm⁻¹, moving the atoms mostly perpendicular to c, with 100% of its kinetic energy on F; and the lowest mode of the waves that double the cell, at M, is 40 cm⁻¹, moving the atoms mostly perpendicular to c, with 50% of its kinetic energy on Hf, 27% on F and 23% on Rb. A mode can be low because its atoms are heavy, so these shares needn't show which atom is held most loosely.", "At 600 K its phonons are strongly damped. Heat then also shifts their frequencies, which is left out, and can change the value by a third or more.", "A separate calculation of its harmonic spectrum, by frozen waves, found no imaginary mode at its own wavevectors."]}, "run_times": {"this_property": ["Drawing of randomly displaced supercells: 1 s on 4 vCPUs (Intel Xeon).", "r²SCAN single point, 80 runs: from 10 s (36 atoms, 3 k-points) to 30 s (45 atoms, 6 k-points) on 4 vCPUs, summing to 26 min.", "r²SCAN single point, 24 runs (45 atoms): from 10 s to 15 s (both of those: 2×2×2 k-mesh) on 16 vCPUs (AMD EPYC), summing to 4.7 min.", "r²SCAN DFPT permittivity and Born charges with their ground state (9 atoms, 80 k-points, further k-points of its own for the field's response): 17 s on 4 vCPUs (AMD EPYC).", "phono3py and FourPhonon, phonon Boltzmann transport with three-phonon scattering and randomly sampled four-phonon processes, after a fit of force constants to given forces (9 atoms, 1,053 three-phonon q-points): 3.9 min on 16 vCPUs (Intel Xeon).", "Together these used 4.0 vCPU-hours."]}}